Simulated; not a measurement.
{"formula": "Cr2Mn4Zn3N3", "space_group": "C2/c", "property": "Bader charges", "method": {"name": "r²SCAN, with Bader's analysis of the density", "program": "our DFT code", "known_error": "In our tests on over 100 crystals, our DFT code's and VASP's mean charges of an element differed by 0.01 e in the median, and by about 0.3 e at most, in perchlorates, where our DFT code's match a calculation with all the electrons."}, "notes": ["A Bader charge is not an oxidation state: in a salt it's usually smaller, and in an alloy it also counts how the atoms share the space.", "Our own script averages the atoms' charges, and gives any maximum of the density on a bond between two like atoms of a non-metal or metalloid to those atoms.", "Electrons between the atoms, as in an electride, count as an atom's unless the density has a maximum there.", "The remaining notes are on the crystal's structure and ground state.", "r²SCAN can give a metal moments that are too large, or that the real one lacks, and can choose the wrong order.", "r²SCAN's large moments on Mn made several metals' volumes over 5% too large in our tests."], "values": {"mean_charges_e": {"Cr": 1.04, "Mn": 0.89, "Zn": -0.3, "N": -1.58}, "mean_basin_volumes_Å3": {"Cr": 10.5, "Mn": 10.8, "Zn": 16.1, "N": 9.9}}, "structure": {"cell": {"a": 8.572, "b": 4.991, "c": 13.614, "beta": 102.23}, "sites": [["Cr", "8f", 0.0559, 0.085, 0.9125], ["Mn", "8f", 0.1122, 0.4197, 0.0882], ["Mn", "8f", 0.2196, 0.4139, 0.4117], ["Zn", "4e", 0, 0.5844, 0.25], ["Zn", "8f", 0.1661, 0.0826, 0.2493], ["N", "4c", 0.25, 0.25, 0], ["N", "8f", 0.0805, 0.2415, 0.4999]], "relaxed_in": "r²SCAN", "starting_structure": "a calculated one from the Open Quantum Materials Database"}, "ground_state": {"method": "r²SCAN", "program": "our DFT code", "energy_above_hull_meV_per_atom": 69, "magnetic_order": "antiferromagnetic"}, "run_times": {"this_property": ["Our DFT code, r²SCAN single point with Bader charges (24 atoms, 300 k-points, spin-polarised): 5.2 min on 16 vCPUs (Intel Xeon)."]}}